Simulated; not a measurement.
{"property": "formation energy and charge levels of a defect in a 2D semiconductor or insulator", "host": "monolayer MoTe₂ (2H)", "formula": "MoTe2", "defect": "Si on a site of Te beside a vacancy on a site of Te across the layer", "symbol": "Si_Te–v_Te(across)", "series": ["Atoms on a site of Te, beside a vacancy on a site of Te across the layer, in monolayer MoTe₂, with what is put in changing", "Monolayers with Si on the site of an anion beside a vacancy on the site of an anion across the layer, with the host changing"], "method": "Plane-wave PAW DFT in our DFT code, on a free-standing monolayer that repeats only in its plane, with no symmetry and no vibrations. r²SCAN+rVV10 made 81 rough relaxations in a cell of 36 sites at one k-point, from different sites, remade bonds, random moves and net spins, and from the lowest neutral shapes among 120 relaxations in a learned potential. The search had no starts from the learned potential PET-MAD. In 3,051 other cases its starts gave a neutral form over 0.1 eV (4% of a typical gap) below the other first starts' in 1.0%, and such a form of another defect in 2.4%. That test covered only neutral states. r²SCAN+rVV10 relaxed the lowest few at each charge in the main cell of 108 sites at Γ, and HSE06, which has no dispersion here, relaxed the lowest few of those, and each charge's shape at the next. r²SCAN+rVV10 also tried HSE06's lowest. rev-vdW-DF2 relaxed only r²SCAN+rVV10's lowest, or failing that HSE06's. Each of these three functionals has its own lattice, which is held. Forces were brought under 0.025 eV/Å. The charges from −2 to +2 were tried. The screened hybrid is a single point on HSE06's structure. It is r²SCAN with a share of exact exchange that follows the sheet's calculated screening, from 5% at short range to 100% at long range. Spin–orbit coupling is only in the values that name it, which are single points with any moment along the normal. Each listed charge's lowest state in the main cell was tested by our DFT code's search for lower electronic states. A charged cell is corrected to a lone defect by our own form of the dielectric-slab correction (after Komsa and others, Phys. Rev. X 4, 031044), with r²SCAN+rVV10's static polarisabilities and the far atoms' potentials.", "lab_check_and_known_error": "This kind missed its lab check for levels, sites and ionisation energies, and passed it for the type of doping. The levels were measured by tunnelling in Mo and W dichalcogenides on substrates, while these sheets are free, and are themselves uncertain by 0.1 to 0.35 eV. With spin–orbit shifts added, HSE06's one-electron levels missed 21 measured depths by 0.30 eV on average (14% of the gap, against a mark of 10%), mostly by being shallower, and ordered 87% of clearly different pairs rightly. Its charge transition levels missed 12 by 0.29 eV (15%), the screened hybrid's by 0.27 (14%), and both ordered only 55% rightly. HSE06 had the measured type of doping in 24 of 26 cases, and the site, shape or spin in 10 of 14, some of them measured on thicker crystals, and two hosts' ionisation energies missed by 3% on average. Before doubtful measurements were set aside those were 25 of 29, 10 of 15 and, for three hosts, 6%. No formation energy was checked against a measurement. In r²SCAN+rVV10, and mostly in Mo and W dichalcogenides, a cell about twice as large moved formation energies and levels by 0.02 eV on average (under 1% of the mean energy or gap), though a shallow carrier's can move by 0.2. In that functional VASP repeated 49 formation energies to 0.02 eV on average (0.7% of their mean size), and 99 levels to under 0.01 eV (0.3% of the gap). In 59 cases from across this kind, a search with three times the starts found an HSE06 state that was over 0.1 eV lower (4% of a typical gap) at 10 of 195 charges, by up to 0.85 eV, though at none in a Mo or W dichalcogenide.", "definitions": "A defect counts as named while its guests stay near their sites and no other atom leaves its own by most of a bond. Other defects of the same atoms, such as swaps, weren't searched in full. Charge transition levels are thermodynamic, between the lowest shapes and spins found at each charge, and include the weakly screened energy of charging a sheet in vacuum. Of the band gaps, only the screened hybrid's and G₀W₀'s have that energy too, so a level just beyond another method's edge (a negative depth) can be inside a free sheet's gap. The screened hybrid's depths can be a few tenths of an eV too large, as its gap is mostly wider than G₀W₀'s and lacks spin–orbit coupling. A substrate or a dielectric would narrow the gap, and make donors and acceptors shallower. A carrier spreads over the cell if its mean weight on the outer half of the atoms is over 60% of that on all. A charge that is only such a carrier isn't counted, and a method that doesn't hold a charge has no value for its levels. A defect that is positive at mid-gap acts as a donor, and one that is negative as an acceptor, while a neutral one may still be a deep trap. There two charges are given where a level lies within 0.1 eV, and a neutral defect's spread carrier counts as given up. The screening length is 2π times the in-plane polarisability. One-electron levels are Kohn–Sham eigenvalues above that method's valence band, aligned by the far atoms with no charge correction. They're among the ten bands on either side of the last filled one, less those that spread over the cell. Without spin or spin–orbit coupling each holds two electrons. HSE06's solid reservoirs have r²SCAN+rVV10's cells, which are scaled to its own minimum unless they hold layers, chains or molecules. In a limit that is rich in one of the host's elements, the monolayer sets the other's, and no further compound is considered. A method in which the monolayer is unstable against its elements has no such limits. Heights count from the bent sheet, and nearest atoms are in Å from the defect's middle, with z along the normal. Moments are Hirshfeld's. A small v is a vacancy.", "notes": ["Si_Te–v_Te(across)(-1) has opposed moments in HSE06, which favours them, so it may be a broken-symmetry stand-in for the true spin state. Its largest moment is 0.9 μB there, and 0.7 in r²SCAN+rVV10.", "In HSE06 the level to the charge +2 lies well inside the valence band, and isn't listed.", "At the charge +1, HSE06 didn't hold a further hole at the defect, though a run held it with the same atoms as another defect."], "host_values": {"lattice_constants_Å": {"HSE06": [3.512], "r²SCAN+rVV10": [3.54], "rev-vdW-DF2": [3.538]}, "bonds_in_HSE06_Å": {"Mo–Te": [2.7]}, "band_gap_eV": {"HSE06": 1.57, "screened hybrid": 1.9, "r²SCAN+rVV10": 1.17, "rev-vdW-DF2": 1.11, "r²SCAN+rVV10 with spin–orbit coupling": 1.04, "G₀W₀ from r²SCAN, on HSE06's structure": 1.67}, "valence_band_from_the_vacuum_eV": {"HSE06": -5.22, "screened hybrid": -5.4, "r²SCAN+rVV10": -5.08, "rev-vdW-DF2": -5.08, "r²SCAN+rVV10 with spin–orbit coupling": -4.95}, "static_screening_length_in_r²SCAN+rVV10_Å": 67.6, "carriers_trapped_by_the_perfect_sheet": {"about": "In the same cells and methods, the sheet with no defect was searched for a pair of holes or of electrons that traps itself, from joined atoms and broken bonds, and in HSE06 for a single carrier, from a few distortions. A positive depth means that they are lower trapped than in the band, and a negative one that the state is metastable. No barrier to trapping was calculated, and none of this was checked against a measurement.", "states": [{"carriers": "an electron", "structure_in_HSE06": "No bond is made or broken. The largest moment is 0.78 μB, on Mo.", "transition": "(0/-1)", "below_the_conduction_band_eV": {"HSE06": -0.06, "screened hybrid": 0.02}}, {"carriers": "two electrons", "structure_in_HSE06": "No bond is made or broken. The largest moment is 0.80 μB, on Mo.", "transition": "(0/-2)", "below_the_conduction_band_eV": {"HSE06": -0.33, "screened hybrid": -0.24}}]}, "formation_energy_eV_per_formula_unit": {"HSE06": -1.0, "r²SCAN+rVV10": -0.66, "rev-vdW-DF2": -0.53}}, "formation_energy_when_neutral_eV": {"from diamond-structure Si and solid Te (P3_121)": {"HSE06": 4.11, "r²SCAN+rVV10": 4.03, "rev-vdW-DF2": 3.74}, "on the two limits": "They are lower bounds, since a guest's own compounds with the host's elements may form first, which can raise them by several eV.", "Mo-rich, with Si from diamond-structure Si": {"HSE06": 3.11, "r²SCAN+rVV10": 3.37, "rev-vdW-DF2": 3.21}, "Te-rich, with Si from diamond-structure Si": {"HSE06": 4.11, "r²SCAN+rVV10": 4.03, "rev-vdW-DF2": 3.74}}, "energy_to_part_it_into_its_two_neutral_defects_eV": {"HSE06": 0.08, "r²SCAN+rVV10": 0.14, "rev-vdW-DF2": 0.1}, "charge_with_the_Fermi_level_at_mid_gap": {"HSE06": "0", "screened hybrid": "0", "r²SCAN+rVV10": "0", "rev-vdW-DF2": "0"}, "charges_stable_within_the_gap": {"HSE06": [0, -1], "screened hybrid": [0, -1]}, "charge_transition_levels": [{"transition": "(0/-1)", "from_the_vacuum_eV": {"HSE06": -4.25, "screened hybrid": -4.18, "r²SCAN+rVV10": -4.21, "rev-vdW-DF2": -4.12, "r²SCAN+rVV10 with spin–orbit coupling": -4.19}, "above_the_valence_band_eV": {"HSE06": 0.97, "screened hybrid": 1.22, "r²SCAN+rVV10": 0.87, "rev-vdW-DF2": 0.96, "r²SCAN+rVV10 with spin–orbit coupling": 0.76}, "below_the_conduction_band_eV": {"HSE06": 0.6, "screened hybrid": 0.68, "r²SCAN+rVV10": 0.31, "rev-vdW-DF2": 0.14, "r²SCAN+rVV10 with spin–orbit coupling": 0.28}}, {"transition": "(-1/-2)", "from_the_vacuum_eV": {"HSE06": -3.55, "screened hybrid": -3.5, "r²SCAN+rVV10": -3.53, "rev-vdW-DF2": -3.44, "r²SCAN+rVV10 with spin–orbit coupling": -3.52}, "above_the_valence_band_eV": {"HSE06": 1.66, "screened hybrid": 1.9, "r²SCAN+rVV10": 1.54, "rev-vdW-DF2": 1.64, "r²SCAN+rVV10 with spin–orbit coupling": 1.43}, "below_the_conduction_band_eV": {"HSE06": -0.09, "screened hybrid": 0.0, "r²SCAN+rVV10": -0.37, "rev-vdW-DF2": -0.53, "r²SCAN+rVV10 with spin–orbit coupling": -0.39}, "notes_on_the_results": {"caution": ["In HSE06 and the screened hybrid the perfect sheet's own level for trapped electrons is deeper than this one or within 0.2 eV of it, so in this step the defect holds them little better, if at all."]}}], "agreement_of_the_methods": "HSE06, r²SCAN+rVV10 and rev-vdW-DF2 agree on the sign of the formation energy from the elements, and span 0.37 eV, or 9% of the largest. HSE06, screened hybrid, r²SCAN+rVV10 and rev-vdW-DF2 agree on its charge at mid-gap. From the vacuum, the 4 functionals' (0/-1) levels span 0.13 eV, or 8% of HSE06's gap. From the vacuum, the 4 functionals' (-1/-2) levels span 0.11 eV, or 7% of HSE06's gap.", "states": [{"charge": 0, "method": "HSE06", "net_spin_μB": 0, "structure": "One Si lies 0.73 Å inwards from a site of Te, with 3 Mo at 2.35 Å. A site of Te is empty, and around it Mo–Mo is 3.65 Å, against 3.51 Å in the perfect sheet. The two sites are 3.58 Å apart, one above the other.", "Bader_charges_e": ["Si +0.13"], "one_electron_levels_in_the_gap_eV": {"HSE06": ["1.25 (×2): empty, 70% on Mo, 29% on Te"], "r²SCAN+rVV10 with spin–orbit coupling": ["0.73 (×4): empty"]}, "nearest_atoms": ["Si 0.00 0.00 1.07", "Mo 0.00 -2.11 0.03", "Mo 1.82 1.05 0.03", "Mo -1.82 1.05 0.03", "Te 1.74 -3.00 -1.82", "Te 3.46 0.00 -1.82", "Te -1.74 -3.00 -1.82", "Te -1.73 3.00 -1.82", "Te 1.73 3.00 -1.82", "Te -3.47 0.00 -1.82", "Te 1.72 -3.02 1.84", "Te 3.48 0.02 1.84", "Te 1.75 3.00 1.84", "Te -1.73 -3.02 1.84", "Te -3.48 0.02 1.84", "Te -1.75 3.00 1.84", "Mo 3.41 -1.97 0.01", "Mo 0.00 3.94 0.02", "Mo -3.41 -1.97 0.02"], "next_states_found": [{"higher_by_eV": {"HSE06": 0.41}, "net_spin_μB": 2, "structure": "One Si lies 0.77 Å inwards from a site of Te, with 3 Mo at 2.36 and 2.38 (×2) Å. A site of Te is empty, and around it Mo–Mo is 3.67 (×2) and 3.88 Å, against 3.51 Å in the perfect sheet. The two sites are 3.58 Å apart, one above the other. Its moments are opposed (a broken-symmetry state), so this isn't a true gap between multiplets."}]}, {"charge": -1, "method": "HSE06", "net_spin_μB": 1, "structure": "One Si lies 0.81 Å inwards from a site of Te, with 3 Mo at 2.37 (×2) and 2.38 Å. A site of Te is empty, and around it Mo–Mo is 3.71 (×2) and 3.84 Å, against 3.51 Å in the perfect sheet. The two sites are 3.58 Å apart, one above the other.", "largest_moments_μB": ["Mo 0.87", "Mo 0.87", "Mo -0.59", "Mo -0.20", "Mo -0.06", "Mo -0.06"], "Bader_charges_e": ["Si +0.07"], "one_electron_levels_in_the_gap_eV": {"HSE06": ["0.29: up, filled, 66% on Mo, 33% on Te", "1.48: up, empty, 68% on Mo, 28% on Te", "0.11: down, filled, 73% on Mo, 25% on Te", "1.36: down, empty, 67% on Mo, 27% on Te, 6% on Si"], "r²SCAN+rVV10 with spin–orbit coupling": ["0.33: filled", "0.92 (×2): empty"]}, "charge_correction_eV": 0.63, "nearest_atoms": ["Si -0.02 -0.01 0.99", "Mo 1.84 1.06 0.01", "Mo 0.05 -2.19 0.05", "Mo -1.87 1.14 0.04", "Te 3.49 0.00 -1.82", "Te 3.49 0.01 1.83", "Te 1.75 3.02 1.83", "Te 1.74 3.02 -1.82", "Te -3.46 0.02 -1.82", "Te -1.72 -3.01 -1.81", "Te 1.77 -3.01 -1.84", "Te -1.72 3.04 -1.84", "Te -3.49 0.00 1.84", "Te -1.75 -3.02 1.84", "Te 1.78 -3.03 1.87", "Te -1.73 3.06 1.87", "Mo -3.43 -1.98 0.00", "Mo 3.45 -1.98 0.00", "Mo 0.01 3.98 0.00"], "next_states_found": [{"higher_by_eV": {"HSE06": 0.46}, "net_spin_μB": 3, "structure": "One Si lies 1.54 Å inwards and 0.23 Å sideways from a site of Te, with 3 Mo at 2.35 (×2) and 2.48 Å. A site of Te is empty, and around it Mo–Mo is 4.01, 4.04 and 4.28 Å, against 3.51 Å in the perfect sheet. The two sites are 3.58 Å apart, one above the other."}]}, {"charge": -2, "method": "HSE06", "net_spin_μB": 2, "structure": "One Si lies 0.91 Å inwards from a site of Te, with 3 Mo at 2.38 Å. A site of Te is empty, and around it Mo–Mo is 3.85 Å, against 3.51 Å in the perfect sheet. The two sites are 3.58 Å apart, one above the other.", "largest_moments_μB": ["Mo 0.90", "Mo 0.90", "Mo 0.90", "Mo -0.26", "Mo -0.26", "Mo -0.26", "Si -0.11"], "Bader_charges_e": ["Si +0.01"], "one_electron_levels_in_the_gap_eV": {"HSE06": ["0.38 (×2): up, filled, 66% on Mo, 32% on Te", "0.19 (×3): down, filled, 69% on Mo, 24% on Te, 7% on Si"], "r²SCAN+rVV10 with spin–orbit coupling": ["0.04: filled", "0.09: filled", "0.15: filled", "0.43 (×2): filled"]}, "charge_correction_eV": 2.58, "nearest_atoms": ["Si 0.00 0.00 0.90", "Mo 0.00 -2.22 0.06", "Mo 1.93 1.11 0.05", "Mo -1.93 1.11 0.05", "Te 1.75 -3.01 -1.82", "Te -1.75 -3.01 -1.82", "Te 3.48 -0.01 -1.82", "Te 1.74 3.02 -1.82", "Te -3.48 -0.01 -1.82", "Te -1.74 3.02 -1.82", "Te 1.77 -3.03 1.87", "Te -1.77 -3.03 1.87", "Te 3.51 -0.01 1.86", "Te -3.51 -0.01 1.86", "Te 1.74 3.05 1.86", "Te -1.74 3.05 1.86", "Mo 3.45 -1.99 0.01", "Mo -3.45 -1.99 0.01", "Mo 0.00 3.99 0.01"], "next_states_found": [{"higher_by_eV": {"HSE06": 0.22}, "net_spin_μB": 0, "structure": "One Si lies 0.90 Å inwards from a site of Te, with 3 Mo at 2.37 (×2) and 2.41 Å. A site of Te is empty, and around it Mo–Mo is 3.81 and 3.86 (×2) Å, against 3.51 Å in the perfect sheet. The two sites are 3.58 Å apart, one above the other. Its moments are opposed (a broken-symmetry state), so this isn't a true gap between multiplets."}]}], "lowest_neutral_shapes_of_the_search": [{"method": "r²SCAN+rVV10, roughly, in the small cell", "above_the_lowest_eV": 0.0, "net_spin_μB": 0, "structure": "One Si lies 0.79 Å inwards from a site of Te, with 3 Mo at 2.37 Å. A site of Te is empty, and around it Mo–Mo is 3.73 Å, against 3.54 Å in the perfect sheet. The two sites are 3.58 Å apart, one above the other."}, {"method": "r²SCAN+rVV10, roughly, in the small cell", "above_the_lowest_eV": 0.36, "net_spin_μB": 2, "structure": "One Si lies 0.89 Å inwards and 0.08 Å sideways from a site of Te, with 3 Mo at 2.38 Å. A site of Te is empty, and around it Mo–Mo is 3.72, 3.76 and 4.01 Å, against 3.54 Å in the perfect sheet. The two sites are 3.58 Å apart, one above the other."}], "run_times": ["r²SCAN+rVV10 single point in our DFT code (36 atoms): 14 s on 4 vCPUs (AMD EPYC).", "r²SCAN+rVV10 rough relaxations of the search, up to eight in turn, in our DFT code, 22 runs (35 atoms): 59 to 1,601 s each on 4 vCPUs (AMD EPYC 9755).", "relaxations with a learned potential, and not DFT (35 atoms): 8 s on one shared H100.", "r²SCAN+rVV10 single point in our DFT code, 6 runs (107 to 108 atoms): 43 to 297 s each on 16 vCPUs (AMD EPYC, AMD EPYC 9755).", "r²SCAN+rVV10 relaxation in our DFT code, 14 runs (107 atoms): 173 to 1,201 s each on 16 vCPUs (AMD EPYC 9755).", "HSE06 single point in our DFT code (108 atoms): 14 s on one H100.", "HSE06 relaxation in our DFT code, 13 runs (107 atoms): 14 to 49 s each on one H100.", "HSE06 search for a lower electronic state in our DFT code, 4 runs (107 atoms): 52 to 86 s each on one H100.", "r²SCAN+rVV10 search for a lower electronic state in our DFT code, 4 runs (107 atoms): 813 to 1,066 s each on 16 vCPUs (AMD EPYC 9755).", "screened hybrid single point in our DFT code (108 atoms): 31 s on one H200.", "screened hybrid single point with a search for a lower electronic state in our DFT code, 4 runs (107 atoms): 49 to 150 s each on one H100.", "rev-vdW-DF2 single point in our DFT code (108 atoms): 26 s on 16 vCPUs (AMD EPYC).", "rev-vdW-DF2 relaxation with a search for a lower electronic state in our DFT code, 4 runs (107 atoms): 154 to 579 s each on 16 vCPUs (AMD EPYC 9755).", "r²SCAN+rVV10 spin–orbit single point in our DFT code (108 atoms): 15 s on one H200.", "r²SCAN+rVV10 spin–orbit single point with a search for a lower electronic state in our DFT code, 4 runs (107 atoms): 22 to 58 s each on one H100."]}